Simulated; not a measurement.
{"formula": "NaCaBiBr6", "space_group": "P-31c", "property": "orbital make-up of the electronic states", "method": {"name": "r²SCAN+rVV10, with Löwdin's projections of the states", "program": "our DFT code", "known_error": "In our tests on 61 crystals, our DFT code and VASP agreed within 0.05 eV on a centre and 1 point on a share nine times in ten, but another choice of orbitals often changes a share by 10 to 60% of itself, and typically moves a centre by 0.1 eV, or by 0.3 for an early metal's d and 0.7 for a metal's p."}, "notes": ["Our DFT code projects the states on free atoms' orbitals, made orthogonal by Löwdin's method, and our own script averages over energy, so counts and shares are approximate.", "A shell's centre is the mean energy of the middle 80% of its filled states, over all its element's atoms, and its marks are the means around their 10% and 90% points. Its count includes its share of the bonds, so a formally empty shell has one too.", "Energies are from the valence-band top, and states are counted down to −17 eV. A shell may have gaps between its marks, so its centre is a mean and needn't be a level. Weight in a distant band can pull a mark far out, and the centre too.", "The shares of the highest filled and the lowest empty state are means over any states that are degenerate with them. Those within 0.3 eV can differ, since a flatter band nearby can outweigh that state.", "The rest of the states lies in shells that aren't named, such as most elements' outer s, or in no orbital, as between the atoms. Most metals' empty p shells aren't projected on, so their neighbours' counts and shares take in part of that weight.", "The empty d shell of Ca is projected on for the shares, and not for the counts.", "The d shell of Ca is wide enough to take in part of the neighbours' states, so its weight in the filled states can be too high.", "These states are calculated without spin–orbit coupling, which would split Bi 6p and Br 4p.", "The remaining notes are on the crystal's structure and ground state.", "Without spin–orbit coupling, the gap in r²SCAN+rVV10 of a compound of Pb, Bi or Po can be far wider than the real one, as it is in PbTe and Bi₂Te₃.", "With spin–orbit coupling a gap in r²SCAN+rVV10 is usually too narrow, so it needn't be nearer the real one than the gap without."], "structure": {"cell": {"a": 7.246, "c": 12.865}, "sites": [["Na", "2b", 0, 0, 0], ["Ca", "2c", "1/3", "2/3", 0.25], ["Bi", "2d", "2/3", "1/3", 0.25], ["Br", "12i", 0.0012, 0.3466, 0.6238]], "relaxed_in": "r²SCAN+rVV10", "starting_structure": "a calculated one from the Alexandria database"}, "values": {"filled_shells": {"Bi 6s": {"electrons_per_atom": 2.0, "centre_eV": -9.11, "lower_mark_eV": -12.4, "upper_mark_eV": -2.6}, "Bi 6p": {"electrons_per_atom": 2.0, "centre_eV": null, "lower_mark_eV": null, "upper_mark_eV": -2.4}, "Br 4p": {"electrons_per_atom": 5.6, "centre_eV": -1.25, "lower_mark_eV": -2.7, "upper_mark_eV": -0.3}}, "shares_within_0.3_eV_of_the_valence_band_top_percent": {"Br 4p": 93, "Bi 6s": 6, "Ca 3d": 1, "the rest": 1}, "shares_within_0.3_eV_of_the_conduction_band_bottom_percent": {"Bi 6p": 60, "Br 4p": 27, "Ca 3d": 1, "the rest": 12}, "shares_of_the_highest_filled_state_percent": {"Br 4p": 88, "Bi 6s": 10, "Ca 3d": 1, "the rest": 1}, "shares_of_the_lowest_empty_state_percent": {"Bi 6p": 58, "Br 4p": 23, "the rest": 19}}, "ground_state": {"method": "r²SCAN+rVV10", "program": "our DFT code", "energy_above_hull_meV_per_atom": 7, "magnetic_order": "none"}, "notes_on_the_results": {"notes": ["Part of Bi 6p lies far down, among the s bands, which pull its lower mark down to −12.2 eV, and can pull its centre too, which comes out at −3.69 eV, so neither is given as a value."]}, "run_times": {"this_property": ["Our DFT code, r²SCAN+rVV10 single point with density of states, 2 runs (18 atoms, 48 k-points, 405-point k-mesh for the density of states): 17 to 20 s each on 16 vCPUs (AMD EPYC).", "Of these, the runs added for the analysis of the shells (methods run: r²SCAN+rVV10) used 4.5 vCPU-minutes.", "Of these, the runs added for the analysis of the band edges (methods run: r²SCAN+rVV10) used 5.3 vCPU-minutes.", "A calculation may also rest on runs that weren't added for it."]}}